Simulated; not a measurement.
{"formula": "KBr", "space_group": "Fm-3m", "property": "the optical frequencies, with the atoms that move in each", "method": {"name": "lattice dynamics at Γ, starting from the crystal as relaxed in r²SCAN+rVV10", "program": "our DFT code", "run_in": "r²SCAN+rVV10", "as_run": ["Our DFT code calculated the vibrations at Γ from displacements in r²SCAN+rVV10, for the relaxed crystal."], "in_general": "The harmonic frequencies at the zone centre of the primitive cell are calculated in the ground state's own method and magnetic order, for a metal or an insulator. They leave out the longitudinal shift, anharmonicity and the rest of the zone, so they can't show that a crystal is stable. Against 15 or more crystals' measurements, r²SCAN's and HSE06's highest frequency was typically 2 or 3% off, more if soft. Our DFT code gives the force constants, or VASP the forces on displaced atoms, from which our own scripts take them. The scripts impose the crystal's symmetry and the acoustic sum rule, and find the modes."}, "notes": ["Our DFT code calculated the vibrations at Γ from displacements in r²SCAN+rVV10, for the relaxed crystal."], "values": {"lowest_optical_vibration_at_Γ_in_cm⁻¹": 125, "highest_vibration_at_Γ_without_the_longitudinal_shift_in_cm⁻¹": 125}, "structure": {"cell": {"a": 6.54}, "sites": [["K", "4a", 0, 0, 0], ["Br", "4b", 0.5, 0.5, 0.5]], "relaxed_in": "r²SCAN+rVV10", "starting_structure": "a measured one from the Crystallography Open Database"}, "notes_on_the_results": {"notes": ["Optical vibrations at Γ in cm⁻¹: 125 (×3). Its kinetic energy is 67% K and 33% Br. In a polar crystal these are the transverse frequencies.", "Each element's frequency in cm⁻¹, if one of its atoms moved in every primitive cell, all in step, with the other atoms held, as a root mean square over sites and directions: K 102 and Br 72. The root mean square of all the frequencies at Γ, with the three acoustic ones as zero, is 88 cm⁻¹."]}, "run_times": {"this_calculation": ["Our DFT code, r²SCAN+rVV10 finite-difference Γ-point phonons with their ground state (2 atoms, 5×5×5 k-mesh): 29 s on 4 vCPUs (Intel Xeon)."]}}